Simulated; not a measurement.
{"formula": "CaMgIn4S8", "space_group": "R3m", "property": "Seebeck coefficient against doping and temperature", "of": {"carriers": "electrons"}, "method": {"name": "Boltzmann equation at a constant relaxation time, on r²SCAN's bands with spin–orbit coupling", "program": "The DFT code and BoltzTraP2 26.3.1", "known_error": "In our only tests with gaps over 1 eV in r²SCAN, on three oxides and TiCoSb, whose gaps reach 2.2 eV, it fell short of all 14 measured coefficients, typically by a third."}, "notes": ["BoltzTraP2 interpolated the bands from 106 k-points that symmetry leaves distinct, and misses further points near the edges by about 4 meV.", "Each mass is that of one parabolic band with as many electrons and the same conductivity or Seebeck coefficient.", "The values without an axis are for grains of all orientations side by side.", "While one sign of carrier conducts, the coefficient depends on how the relaxation time changes with energy, and not on its length. The second set of values has scattering in proportion to the density of states, which in doped crystals missed measurements by more, nearly always falling short, and sometimes had the wrong sign.", "The highest power factor is sought among the dopings of 10¹⁷ to 10²¹ per cm³ that give the coefficient the carriers' own sign, and leave the Fermi level within 0.5 eV of the gap.", "Doping only moves the Fermi level in the static crystal's bands, which is crude at 10²¹ per cm³. Phonon drag and polarons are left out, and whether the crystal can be so doped or so heated isn't calculated."], "caution": "Some of these results are doubtful; see the notes after them.", "structure": {"cell": {"a": 7.781, "c": 18.93}, "sites": [["Ca", "3a", 0, 0, 0], ["Mg", "3a", 0, 0, 0.3747], ["In", "3a", 0, 0, 0.7592], ["In", "9b", 0.1617, 0.8383, 0.2141], ["S", "3a", 0, 0, 0.1391], ["S", "3a", 0, 0, 0.623], ["S", "9b", 0.1537, 0.8463, 0.4651], ["S", "9b", 0.1844, 0.8156, 0.9586]], "relaxed_in": "r²SCAN", "starting_structure": "a calculated one from the Alexandria database"}, "values": {"net_doping_per_cm3": [1e+18, 1e+19, 1e+20, 1e+21], "seebeck_coefficient_microvolt_per_K": {"300 K": [-253, -93, -25, null], "600 K": [-343, -162, -50, null], "900 K": [-398, -211, -74, null]}, "seebeck_coefficient_with_scattering_by_density_of_states_microvolt_per_K": {"300 K": [-203, -58, -7, null], "600 K": [-288, -112, -16, null], "900 K": [-339, -154, -27, null]}, "seebeck_coefficient_by_axis_microvolt_per_K": {"a": {"300 K": [-253, -93, -25, null], "600 K": [-343, -162, -50, null], "900 K": [-398, -210, -74, null]}, "c": {"300 K": [-253, -94, -25, null], "600 K": [-344, -162, -51, null], "900 K": [-399, -211, -75, null]}}, "conductivity_over_relaxation_time_1e18_per_ohm_m_s": {"300 K": [0.18, 1.7, 12, null], "600 K": [0.17, 1.6, 12, null], "900 K": [0.16, 1.5, 12, null]}, "conductivity_over_relaxation_time_by_axis_1e18_per_ohm_m_s": {"a": {"300 K": [0.17, 1.6, 12, null], "600 K": [0.16, 1.5, 11, null], "900 K": [0.15, 1.4, 11, null]}, "c": {"300 K": [0.19, 1.8, 13, null], "600 K": [0.18, 1.7, 13, null], "900 K": [0.17, 1.6, 13, null]}}, "undoped_seebeck_coefficient_microvolt_per_K": {"600 K": -828, "900 K": -546}, "undoped_seebeck_coefficient_with_scattering_by_density_of_states_microvolt_per_K": {"600 K": -864, "900 K": -541}, "undoped_seebeck_coefficient_by_axis_microvolt_per_K": {"a": {"600 K": -829, "900 K": -548}, "c": {"600 K": -828, "900 K": -544}}, "undoped_conductivity_over_relaxation_time_1e18_per_ohm_m_s": {"600 K": 0.00021, "900 K": 0.015}, "undoped_conductivity_over_relaxation_time_by_axis_1e18_per_ohm_m_s": {"a": {"600 K": 0.0002, "900 K": 0.014}, "c": {"600 K": 0.00022, "900 K": 0.016}}, "undoped_carriers_of_each_sign_per_cm3": {"600 K": 1200000000000000.0, "900 K": 9.4e+16}, "fermi_level_above_the_conduction_band_bottom_eV": {"300 K": [0.0, 0.1, 0.42, null], "600 K": [-0.07, 0.08, 0.41, null], "900 K": [-0.16, 0.04, 0.4, null]}, "conductivity_mass_in_electron_masses": {"300 K": [0.16, 0.17, 0.23, null], "600 K": [0.17, 0.18, 0.24, null], "900 K": [0.18, 0.19, 0.24, null]}, "seebeck_mass_in_electron_masses": {"300 K": [0.15, 0.15, 0.18, null], "600 K": [0.15, 0.16, 0.18, null], "900 K": [0.16, 0.16, 0.18, null]}, "highest_power_factor_over_relaxation_time_1e10_W_per_m_K2_s": {"300 K": 1.5, "600 K": 4.2, "900 K": 7.5}, "doping_at_that_power_factor_per_cm3": {"300 K": 5e+18, "600 K": 1e+19, "900 K": 3e+19}, "seebeck_coefficient_at_that_power_factor_microvolt_per_K": {"300 K": -131, "600 K": -136, "900 K": -136}, "gap_of_these_bands_eV": 1.09}, "ground_state": {"method": "r²SCAN", "program": "dft", "energy_above_hull_meV_per_atom": 55, "magnetic_order": "none"}, "notes_on_the_results": {"notes": ["The bands have a gap of 1.09 eV, against a gap of 1.09 eV without spin–orbit coupling.", "Within 0.3 eV of their bottom, the conduction bands have minima at Γ (one valley).", "The undoped values hang on the gap, and the coefficient above all on the assumption that electrons and holes have the same relaxation time. At 600 and 900 K they hold only for a perfect crystal, since a real one's defects can outnumber so few carriers. At 600 K the coefficient can be tens of μV/K off, since the sums count no state over 18 kT from the Fermi level. At 300 K the gap is too wide for the sums to give them.", "A null Seebeck coefficient at one doping is where the Fermi level would lie over 0.5 eV beyond the gap, which wasn't calculated.", "The remaining notes are on the crystal's structure and ground state.", "At its size, the gap in r²SCAN is typically 20 to 40% too narrow, by our tests, and can be under half the real one."]}, "run_times": {"this_property": ["r²SCAN+SOC single point with band energies, 4 runs (14 atoms, 3×3×3 k-mesh): from 10 s (bands at 12 k-points) to 61 s (bands at 77 k-points) on 16 vCPUs (Intel Xeon), summing to 1.8 min.", "BoltzTraP2, band interpolation and Boltzmann transport (14 atoms, 28 bands, 106 irreducible k-points): 11 s on 4 vCPUs (Intel Xeon).", "BoltzTraP2, band interpolation and search for valleys (14 atoms, 28 bands, 106 irreducible k-points): 8 s on 4 vCPUs (Intel Xeon).", "Together these used 31 vCPU-minutes."]}}